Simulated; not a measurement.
{"formula": "PuNi3", "space_group": "R-3m", "property": "a calculation that gave no result", "of": {"calculation": "a metal's optical spectrum", "settings": {"wavelength": 633, "thickness": 10, "windows": true}}, "method": {"name": "a metal's optical spectrum, for the crystal as relaxed in r²SCAN", "program": "dft"}, "notes": ["The remaining notes are on the crystal's structure and ground state.", "A partly filled 5f shell has several states in r²SCAN, and a calculation can end in one that is up to 0.1 eV per atom above the lowest, with another gap and another ranking of the magnetic orders. In our tests, r²SCAN's volumes for metals with moments on plutonium ran from 6% too small to 10% too large.", "The ground state's moments on plutonium are the spins alone, without the orbital moments that spin–orbit coupling brings. The real moments on plutonium, and their order, may be quite different, and in many such metals they vanish.", "DFT can miss strong correlation in the 5f bands of plutonium, so the real states at the Fermi level may be quite different.", "r²SCAN can give a metal moments that are too large, or that the real one lacks, and can choose the wrong order."], "caution": "The crystal's structure or ground state is in some doubt; see the notes after the results.", "structure": {"cell": {"a": 4.905, "c": 24.246}, "sites": [["Pu", "3a", 0, 0, 0], ["Pu", "6c", 0, 0, 0.1407], ["Ni", "3b", 0, 0, 0.5], ["Ni", "6c", 0, 0, 0.3329], ["Ni", "18h", 0.1664, 0.8336, 0.2516]], "relaxed_in": "r²SCAN", "starting_structure": "a measured one from the Crystallography Open Database"}, "ground_state": {"method": "r²SCAN", "program": "dft", "energy_above_hull_meV_per_atom": 8, "magnetic_order": "ferrimagnetic", "kind_of_order_is_decided_in_this_method": false}, "notes_on_the_results": {"notes": ["It was stopped before it finished.", "The remaining notes are on the crystal's structure and ground state.", "The magnetic order is undecided, since the lowest states are too close to rank with confidence.", "In its magnetic order, a distortion strains the crystal by up to 0.5% and shifts atoms by up to 0.04 Å, which is averaged out in the structure that is given."]}, "run_times": {"this_calculation": ["r²SCAN single point with independent-particle optics, with its SCF unconverged, 2 runs (24 atoms, 250 k-points, 266 empty bands, spin-polarised): 11 to 41 min each on 16 vCPUs (AMD EPYC).", "r²SCAN single point with independent-particle optics, out of memory (24 atoms, 250 k-points, 266 empty bands, spin-polarised): 3 s on 16 vCPUs (AMD EPYC).", "Together these used 14 vCPU-hours."]}}